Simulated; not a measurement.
{"property": "core-level binding energies and their shifts (XPS)", "molecule": "tBuNHNH2", "molecule_name": "tert-butylhydrazine", "structure_from": "One conformer of a single free molecule, which r²SCAN+rVV10 in our DFT code relaxed from the learned potential OrbMol's. Some such vapours are largely dimers, and some of these compounds may never have been made.", "series": ["Core levels of the hydrazines, as free molecules, changing the alkyl groups"], "definition": "A binding energy is the energy that takes one electron out of that atom's core shell, with the other electrons relaxed and the nuclei held, as in the main line of an X-ray photoelectron spectrum (XPS). It counts from the vacuum level. A shift is this line less the other, so that a positive one is a higher binding energy. Its initial-state part is the change in the depth of the shell's Kohn–Sham level without a hole, and its final-state part is the rest, which is negative where the hole is better screened. Satellites, multiplets and vibrations are left out.", "method": "Plane-wave PAW DFT in VASP 6.6.1, in r²SCAN, HSE06, RPBE and PBEsol, all on that one structure, with a cutoff of 450 eV, real-space projectors, Gaussian smearing of 0.05 eV and a cube 16 Å wide, with the Coulomb kernel cut off. The PAW files are C, N_GW and H. Each energy is the difference of two self-consistent total energies, with and without the hole (ΔSCF). The hole is spherical and has no spin, and the rest of the core is frozen. The runs have no spin. The electron leaves the molecule. With a hole the bands' fillings are held, with few or no empty bands, so VASP's warnings of too few bands and of their order are expected. The energy is minimised until a step gains under 3 meV, or for at most 40 steps (twice, if those still gain over 30), in PBEsol from the ground state's orbitals, and then in each other functional from the last one's. That aims at the state which grows out of the ground state, though where the hole pulls an empty level down, electrons can drift into it. Charges are Bader's, from critic2, and count the hole's own. They're only a rough guide to a shift, since a hole makes its atom's basin swell, and the border between two atoms of one element moves easily.", "scale": "The calculation gives only differences, so each functional is made to match one measured line of each element, which no shift depends on: C 1s at 290.84 eV in CH4 gas (as given by Wang and Chong, 2025); N 1s at 405.52 eV in NH3 gas (as given by Jana and Herbert, 2023).", "known_errors": "Our lab check was on free molecules. r²SCAN missed 90 measured shifts between two gases or two atoms of one by 0.14 eV on average, or 7% of their mean size (HSE06 by 0.16 eV, RPBE by 0.21 eV and PBEsol by 0.17 eV), and by 0.8 at most, and had the right sign in 86 of the 86 of 0.2 eV or more. That met our own marks. On the molecules by which we chose the PAW files, r²SCAN's shifts differed on average from those of all-electron PySCF, whose whole core relaxes, by 0.05 eV for C (1%; 10 molecules; 0.03 eV in the final-state part alone) and 0.04 eV for N (1%; 8 molecules; 0.02 eV in the final-state part alone). A line also depends on its structure: bonds 0.02 Å shorter moved one molecule's Hf 4f by 0.22 eV.", "lines": [{"line": "C 1s", "atom": "C1", "which_is": "C bonded to 3 H and C", "atoms_like_it_with_itself": 3, "bond_lengths_ang": {"H": [1.09, 1.09, 1.09], "C": [1.53]}, "binding_energy_eV": {"r²SCAN": 290.21, "HSE06": 290.23, "RPBE": 290.18, "PBEsol": 290.25}, "shifts": [{"from": "free CH4's C bonded to 4 H", "eV": {"r²SCAN": -0.63, "HSE06": -0.61, "RPBE": -0.66, "PBEsol": -0.59}, "initial-state_part_in_r²SCAN_eV": 0.1, "final-state_part_in_r²SCAN_eV": -0.73}], "in_r²SCAN": {"bader_charge_without_and_with_the_hole_e": [-0.02, -1.09], "range_of_the_like_atoms'_initial-state_shifts_from_this_one_eV": [-0.26, 0.06]}}, {"line": "C 1s", "atom": "C2", "which_is": "C bonded to N and 3 C", "atoms_like_it_with_itself": 1, "bond_lengths_ang": {"N": [1.48], "C": [1.52, 1.52, 1.53]}, "binding_energy_eV": {"r²SCAN": 291.23, "HSE06": 291.31, "RPBE": 291.18, "PBEsol": 291.35}, "shifts": [{"from": "free CH4's C bonded to 4 H", "eV": {"r²SCAN": 0.39, "HSE06": 0.46, "RPBE": 0.34, "PBEsol": 0.51}, "initial-state_part_in_r²SCAN_eV": 1.45, "final-state_part_in_r²SCAN_eV": -1.06}], "in_r²SCAN": {"bader_charge_without_and_with_the_hole_e": [0.43, -0.71]}}, {"line": "N 1s", "atom": "N3", "which_is": "N bonded to H, N and C", "atoms_like_it_with_itself": 1, "bond_lengths_ang": {"H": [1.02], "N": [1.43], "C": [1.48]}, "binding_energy_eV": {"r²SCAN": 405.13, "HSE06": 405.18, "RPBE": 405.07, "PBEsol": 405.23}, "shifts": [{"from": "free NH3's N bonded to 3 H", "eV": {"r²SCAN": -0.39, "HSE06": -0.34, "RPBE": -0.45, "PBEsol": -0.29}, "initial-state_part_in_r²SCAN_eV": 0.77, "final-state_part_in_r²SCAN_eV": -1.16}], "in_r²SCAN": {"bader_charge_without_and_with_the_hole_e": [-0.77, -0.86]}}, {"line": "N 1s", "atom": "N4", "which_is": "N bonded to 2 H and N", "atoms_like_it_with_itself": 1, "bond_lengths_ang": {"H": [1.01, 1.02], "N": [1.43]}, "binding_energy_eV": {"r²SCAN": 405.42, "HSE06": 405.47, "RPBE": 405.36, "PBEsol": 405.47}, "shifts": [{"from": "free NH3's N bonded to 3 H", "eV": {"r²SCAN": -0.1, "HSE06": -0.05, "RPBE": -0.16, "PBEsol": -0.05}, "initial-state_part_in_r²SCAN_eV": 0.74, "final-state_part_in_r²SCAN_eV": -0.84}], "in_r²SCAN": {"bader_charge_without_and_with_the_hole_e": [-0.78, -0.91]}}], "agreement_of_the_functionals": {"shifts_whose_sign_they_agree_on": 3, "shifts_whose_sign_they_disagree_on": 0, "other_shifts_within_0.1_eV_of_zero_in_one_or_more": 1, "their_mean_span": "0.13 eV, or 34% of the shifts' mean size"}, "structure": {"about": "In Å. The atoms with lines are numbered.", "atoms": ["C1 0.00 0.00 0.00", "C2 0.05 -1.52 0.22", "N3 1.18 -2.14 -0.50", "N4 2.43 -1.53 -0.17", "C 0.19 -1.82 1.71", "C -1.20 -2.17 -0.34", "H 0.90 0.48 0.39", "H -0.09 0.23 -1.07", "H -0.86 0.44 0.51", "H 1.13 -1.42 2.09", "H -0.63 -1.39 2.27", "H 0.20 -2.90 1.87", "H -1.31 -1.96 -1.41", "H -1.16 -3.25 -0.20", "H -2.09 -1.79 0.17", "H 1.00 -2.07 -1.50", "H 3.15 -2.24 -0.28", "H 2.65 -0.76 -0.79"]}, "run_times": ["the ground state of a molecule in VASP, in PBEsol and then RPBE and then r²SCAN and then HSE06 (18 atoms): 187 s on 16 vCPUs (AMD EPYC).", "a core hole of a molecule in VASP, in PBEsol and then RPBE and then r²SCAN and then HSE06, 4 runs (18 atoms): 157 to 168 s each on 16 vCPUs (AMD EPYC)."]}